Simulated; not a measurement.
{"material": "amorphous B₆₅Na₃₅ oxide", "nominal_atomic_percent": {"B": 30.23, "Na": 16.28, "O": 53.49}, "how_its_cells_were_made": "The learned potential PET-MAD-S 1.6 cooled 6 melts of about 100 atoms (starting temperature 2000 to 2500 K) at 56 to 69 K/ps, with its pressure corrected to DFT's, to 45% of their starting temperature, and then to 300 K in a few ps. VASP, in r²SCAN+rVV10 without spin, then relaxed each glass's atoms and volume at 0 K. Springs kept the hot anions from pairing. So fast a quench leaves more disorder than a real glass has, and the composition may really crystallise or unmix.", "cell": "Number 5 of 6. One cell's values scatter about the glass's.", "atoms_in_the_cell": {"B": 31, "Na": 17, "O": 55}, "structure": {"method": "A learned potential's quench, last relaxed in r²SCAN+rVV10 by our DFT code.", "cubic_cell_side_angstrom": 10.506, "positions_angstrom": {"B": [[5.07, 3.87, 7.98], [6.65, 3.01, 3.71], [4.63, 3.61, 10.37], [10.34, 6.05, 6.51], [4.53, 8.09, 6.31], [1.34, 5.5, 8.35], [9.64, 0.41, 7.27], [6.63, 2.19, 10.37], [1.38, 0.85, 3.73], [4.22, 2.23, 7.35], [8.46, 9.19, 6.1], [0.23, 9.74, 9.18], [5.69, 4.75, 2.39], [5.74, 8.63, 4.21], [10.48, 1.92, 5.41], [7.24, 0.03, 0.74], [9.83, 4.27, 7.98], [5.86, 6.06, 7.07], [3.94, 8.89, 0.01], [9.35, 7.65, 9.56], [1.27, 0.81, 1.37], [6.34, 8.72, 9.97], [6.33, 10.39, 2.83], [0.94, 3.93, 4.45], [2.09, 5.81, 3.22], [2.53, 0.04, 9.91], [9.09, 3.44, 4.3], [7.46, 7.86, 7.83], [9.64, 7.62, 4.51], [4.43, 6.55, 3.5], [8.88, 3.33, 10.01]], "Na": [[3.83, 6.15, 0.3], [2.24, 7.9, 8.67], [1.72, 2.45, 7.62], [5.24, 10.35, 7.87], [7.44, 7.37, 2.0], [3.99, 1.98, 1.86], [7.33, 2.82, 6.6], [3.28, 9.13, 2.85], [9.65, 5.43, 1.92], [0.66, 7.91, 1.32], [3.91, 4.64, 5.49], [2.17, 10.05, 6.43], [1.51, 4.27, 0.37], [4.45, 0.83, 4.8], [7.09, 5.48, 9.92], [9.29, 9.89, 3.17], [9.4, 2.02, 1.99]], "O": [[6.79, 9.42, 3.75], [8.9, 3.48, 8.59], [1.57, 10.11, 9.01], [5.75, 4.69, 7.0], [1.97, 4.81, 4.23], [9.44, 8.85, 5.2], [3.67, 3.52, 7.47], [3.83, 10.08, 9.78], [3.7, 8.54, 7.2], [7.12, 9.19, 0.54], [7.1, 0.88, 10.21], [9.46, 5.07, 6.94], [1.43, 5.87, 2.11], [6.73, 8.84, 8.7], [2.19, 5.84, 9.26], [5.08, 4.4, 9.3], [0.97, 6.32, 7.25], [0.1, 1.19, 6.7], [8.53, 10.49, 6.6], [9.19, 2.61, 5.37], [3.67, 3.92, 0.69], [9.78, 10.49, 8.58], [4.84, 5.26, 3.43], [2.92, 8.41, 0.69], [7.54, 3.19, 10.42], [5.89, 3.38, 2.6], [5.52, 2.42, 7.82], [1.67, 1.54, 2.5], [5.02, 6.77, 6.22], [3.61, 1.15, 6.94], [0.08, 1.09, 4.22], [0.01, 8.51, 9.71], [7.96, 3.65, 3.6], [7.41, 0.46, 2.05], [5.31, 2.37, 0.02], [6.26, 2.23, 4.67], [1.08, 2.94, 5.38], [10.13, 6.59, 5.29], [10.24, 4.04, 3.76], [6.17, 5.54, 1.46], [3.1, 6.82, 3.57], [5.14, 8.18, 10.36], [0.62, 4.27, 8.44], [2.24, 0.97, 0.35], [5.01, 8.98, 5.3], [0.19, 0.05, 1.32], [8.98, 6.87, 0.06], [6.76, 6.59, 7.92], [5.06, 0.1, 2.62], [9.85, 3.48, 0.36], [2.27, 0.05, 4.26], [5.38, 7.57, 3.42], [9.45, 7.55, 3.2], [7.48, 8.33, 6.46], [8.83, 7.74, 8.29]]}}, "density": {"method": "The volume that VASP's r²SCAN+rVV10 gave after the learned potential's quench.", "known_error": "It was 4% from the measured density (root mean square) in 45 oxide glasses and dense films.", "g_per_cm3": 2.3}, "thermal_conductivity": {"method": "Calculated by the harmonic theory of Allen and Feldman, in r²SCAN+rVV10 without spin, by our plane-wave PAW DFT code. That relaxed the cell's atoms again at its volume, to 0.003 eV/Å, and found its force constants by perturbation theory, at 500 eV and Γ. They were interpolated to 4×4×4 wavevectors, with the long-ranged forces of the Born charges. A mode's diffusivity sums its couplings to the others by the heat flux, and we gave that sum's delta function a Gaussian's standard deviation of 1.6 meV, which is four spacings of the lower half of the modes. The modes have Bose–Einstein statistics, and the structure is frozen at every temperature. Anharmonicity, the long free paths of sound waves, any electrons' heat and a film's interfaces are left out.", "known_error": "It usually reads low, and it failed its check on films. For about 55 bulk oxide glasses at room temperature, it gave a median 0.8 of the measured value, and 0.65 to 1.1 for eight in ten. About a quarter of those were measured as diffusivities, which we multiplied by our own heat capacities. For 19 oxide and nitride films the median was 0.8 too, but that range was 0.5 to 1.6, and it predicted the changes between one laboratory's films no better than assuming none. In–Zn and In–Ga–Zn oxides read 0.45 to 0.75, and no oxide of Hf or Zr could be checked. Other temperatures are nearly unchecked, and the cold values can be much lower still, as Si₃N₄'s was at 100 K.", "cautions": ["Some of these results are doubtful; see the notes after them."], "at_300_k_w_per_m_k": 0.674, "along_x_y_and_z_at_300_k_w_per_m_k": [0.636, 0.703, 0.683], "by_temperature_w_per_m_k": {"100 K": 0.402, "150 K": 0.503, "200 K": 0.573, "250 K": 0.628, "300 K": 0.674, "400 K": 0.744, "500 K": 0.795, "600 K": 0.832}, "notes_on_the_results": {"cautions": ["In this cell, some interpolated modes away from Γ are imaginary, and are left out."]}}, "dielectric_response": {"method": "Perturbation theory in r²SCAN+rVV10 by our DFT code, on a shifted 2×2×2 mesh, with the ions' part from the harmonic modes at Γ. One soft mode can dominate that part in a cell.", "known_error": "These weren't themselves checked against measurements. In 356 oxide cells both constants were a median 2% above those of a method in VASP, whose static constant erred by about 25% against measured oxides. That one was 1.6 to 1.8 times too high for five of nine films with much La or Zr, and only 0.4 to 0.6 of the four highest measured constants, those of Nb₂O₅, SrTa₂O₆, LaLuO₃ and a bismuth borate.", "electronic_dielectric_constant": 2.31, "static_dielectric_constant": 6.4, "mean_born_charges_e": {"B": 2.11, "Na": 1.08, "O": -1.52}}, "run_times": ["r²SCAN+rVV10 relaxation, perturbation theory with a field and Allen–Feldman sums in our DFT code (103 atoms): 371 s on 16 vCPUs (AMD EPYC)."]}